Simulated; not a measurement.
{"material": "NiSb on AlSb(001)", "family": "semiconductors under one contact", "design": {"semiconductor": "AlSb", "face": "(001)", "contact": "NiSb"}, "name": "NiSb on AlSb(001)", "semiconductor": "AlSb", "semiconductor_face": "(001)", "contact": "NiSb", "contact_structure": "NiAs type", "contact_space_group": "P6_3/mmc", "spin": "none, so any magnetic order is left out", "terminating_element": null, "segregated_element": null, "method": "Periodic cells of alternating semiconductor and contact, each with two interfaces and its own orientation of the contact, which takes the strain. The learned potential PET-MAD chose each cell's endings and arrangement. Our DFT code then relaxed all but the semiconductor's middle in r²SCAN (PAW, 480 eV). A barrier joins r²SCAN's Fermi level to the bulk's HSE06 band edges through the electrostatic potential in that middle, with spin–orbit coupling in the valence edge. It and the interface energy are means of the cell's two interfaces. The interface energy is against the bulk semiconductor and the strained contact, whose strain energy is the learned potential's, at the chemical potentials given, which are in the middle of any range that is left free, and against the pure element for any added atoms. That with no reservoir has each cell at the potentials that favour it least, of those that the two crystals allow. A relaxation has settled once its forces are under 0.12 eV/Å and the next step promises under 0.03 eV, or once they are under 0.35 eV/Å and two steps have gained under 0.03 eV.", "check_against_measurements": {"summary": "The calculated electron barriers were compared with 84 published values, for cleanly laid metals and a few silicides on 16 semiconductors, and their difference between two semiconductors under one contact was 0.42 eV off (root mean square), or 0.38 eV without two partly finished cases. Diamond, SiC, GaN and ZnO were then set aside, as their barriers had been 0.6 to 1.2 eV off in separate checks of changing the contact, and on the other eleven it was 0.30 eV off, against 0.58 eV for predicting none, with barriers that were 0.16 eV too low on average, and nearly 0.4 eV on ZnS, ZnTe and CdTe. The difference between two contacts on one III–V crystal was worse than predicting none, and so was that between two nitrides or other such compounds on Si or Ge. On Ge, counting a later comparison, six of the seven contacts that were calculated under 0.35 eV measure 0.49 to 0.60. The ordered alloys, InAs, GaSb, AlSb, AlP, BP, BAs, BeTe, CdSe, the polar faces of CdS, compound contacts on any of these but Si and Ge, hole barriers, interface energies and the effect of changing the face are unchecked.", "properties": {"electron barrier": {"bar": "missed, with an error in a change of 0.42 eV, against a bar of 0.40 and 1.50 for predicting no change, once two partly finished cases are counted", "least_change_taken_as_resolved": "0.45 eV"}}, "failed": {"a barrier's change between two contacts on one III–V crystal": "an error in a change of 0.22 eV, against a bar of 0.40 and 0.17 for predicting no change", "a barrier's change between two nitrides or other such compounds on Si or Ge": "an error in a change of 0.36 eV, against a bar of 0.40 and 0.26 for predicting no change"}}, "notes": ["with one cell, the barrier is that of the arrangement found, and another search could give a different one", "every interface is clean and at 0 K; the search lets the outer 3 to 4 Å of each crystal mix, which for a reactive metal can take up most or all of the contact, as that may be only 11 Å thick", "the search is short and can miss the lowest arrangement, and the barriers have no image lowering or band bending", "the k-mesh is shifted to leave out the zone's centre, so states at a band's very edge aren't sampled; a negative barrier means that the Fermi level lies in the band, and its size is rough", "VASP supplied the band edges' small steps from the k-mesh to the true extrema, and the spin–orbit shift"], "electron_barrier_eV": 1.1, "hole_barrier_eV": 0.47, "hse06_band_gap_eV": 1.57, "interface_energy_J_per_m2": 0.72, "interface_energy_with_no_reservoir_J_per_m2": 0.75, "values_are": "means over the cells", "cells_without_a_result": 0, "barrier_standard_error_eV": 0.14, "barrier_standard_error_is": "from the 0.14 eV by which such a contact's cells usually scatter", "chemical_potentials_against_the_elements_eV": {"Al": -0.29, "Sb": -0.25, "Ni": -0.25}, "cells": [{"contact_face": "(10-11)", "contact_strains_percent": [4.8, 0.5], "area_angstrom2": 76.4, "formula": "Al36Ni27Sb62", "electron_barrier_eV": 1.1, "hole_barrier_eV": 0.47, "interface_energy_J_per_m2": 0.72, "k_mesh": [4, 4, 1], "largest_force_eV_per_angstrom": 0.037, "relaxation_settled": true, "thickest_mixed_layer_angstrom": 0.0, "contact_atoms": 57, "contact_atoms_over_3.6_angstrom_from_the_semiconductors": 39, "structure_from_the_learned_potential": {"lattice_angstrom": [[8.74, 0.0, 0.0], [0.0, 8.74, 0.0], [-1.723, 2.644, 39.91]], "species": ["Sb", "Sb", "Sb", "Ni", "Ni", "Ni", "Sb", "Sb", "Sb", "Ni", "Ni", "Ni", "Sb", "Sb", "Sb", "Ni", "Ni", "Sb", "Sb", "Ni", "Sb", "Al", "Al", "Al", "Al", "Sb", "Sb", "Sb", "Sb", "Al", "Al", "Al", "Al", "Sb", "Sb", "Sb", "Sb", "Al", "Al", "Al", "Al", "Sb", "Sb", "Sb", "Sb", "Al", "Al", "Al", "Al", "Sb", "Sb", "Sb", "Sb", "Al", "Al", "Al", "Al", "Sb", "Sb", "Sb", "Sb", "Al", "Al", "Al", "Al", "Sb", "Sb", "Sb", "Sb", "Al", "Al", "Al", "Al", "Sb", "Sb", "Sb", "Sb", "Al", "Al", "Al", "Al", "Sb", "Sb", "Sb", "Sb", "Al", "Al", "Al", "Al", "Sb", "Ni", "Sb", "Sb", "Ni", "Ni", "Sb", "Sb", "Sb", "Ni", "Ni", "Ni", "Sb", "Sb", "Sb", "Ni", "Ni", "Ni", "Sb", "Sb", "Sb", "Ni", "Ni", "Ni", "Sb", "Sb", "Sb", "Ni", "Ni", "Ni", "Sb", "Sb", "Sb", "Ni", "Ni", "Ni"], "cartesian_positions_angstrom": [[3.428, 7.355, -16.621], [6.347, 4.413, -16.595], [0.533, 1.485, -16.568], [0.293, 4.172, -16.39], [3.166, 1.259, -16.418], [6.112, 7.07, -16.361], [5.839, 1.012, -16.27], [2.911, 3.879, -16.269], [-0.02, 6.796, -16.075], [4.547, 5.545, -15.087], [7.515, 2.68, -15.055], [1.704, 8.415, -14.968], [3.474, 1.334, -13.841], [0.412, 4.356, -13.815], [6.107, 7.345, -13.793], [2.974, 3.897, -13.745], [5.998, 1.186, -13.723], [2.813, 6.555, -13.506], [5.558, 3.721, -13.489], [0.101, 6.928, -13.404], [8.586, 0.873, -13.36], [1.785, 2.489, -11.925], [7.358, 6.491, -11.528], [6.631, 1.823, -11.512], [1.392, 6.798, -11.277], [6.674, 4.228, -10.16], [2.154, 0.304, -10.098], [2.116, 4.47, -10.086], [6.581, 8.518, -9.876], [4.403, 4.377, -8.631], [4.298, 8.723, -8.502], [0.015, 4.342, -8.448], [0.062, 0.055, -8.44], [4.357, 6.52, -6.987], [4.378, 2.211, -7.003], [0.012, 6.561, -6.95], [-0.006, 2.198, -6.894], [6.555, 2.185, -5.408], [6.555, 6.555, -5.408], [2.185, 2.185, -5.408], [2.185, 6.555, -5.408], [6.555, 4.37, -3.863], [6.555, 0.0, -3.863], [2.185, 4.37, -3.863], [2.185, 0.0, -3.863], [0.0, 0.0, -2.318], [0.0, 4.37, -2.318], [4.37, 0.0, -2.318], [4.37, 4.37, -2.318], [0.0, 2.185, -0.772], [0.0, 6.555, -0.772], [4.37, 2.185, -0.772], [4.37, 6.555, -0.772], [2.185, 6.555, 0.772], [2.185, 2.185, 0.772], [6.555, 6.555, 0.772], [6.555, 2.185, 0.772], [2.185, 0.0, 2.318], [2.185, 4.37, 2.318], [6.555, 0.0, 2.318], [6.555, 4.37, 2.318], [4.37, 4.37, 3.863], [4.37, 0.0, 3.863], [0.0, 4.37, 3.863], [0.0, 0.0, 3.863], [4.37, 6.555, 5.408], [4.37, 2.185, 5.408], [0.0, 6.555, 5.408], [0.0, 2.185, 5.408], [6.547, 2.138, 6.95], [6.55, 6.597, 6.94], [2.198, 2.182, 6.949], [2.182, 6.558, 6.973], [6.541, 4.375, 8.392], [2.181, 4.352, 8.5], [2.23, 0.02, 8.544], [6.536, 8.728, 8.575], [8.669, 4.3, 9.967], [4.414, 4.352, 9.979], [0.029, 0.069, 10.061], [4.365, 8.704, 10.193], [0.219, 6.516, 11.416], [4.276, 2.257, 11.629], [8.446, 2.217, 11.642], [4.51, 6.429, 11.703], [1.948, 2.981, 12.826], [6.914, 6.476, 13.057], [2.246, 5.755, 13.072], [6.255, 2.578, 13.467], [7.871, 4.524, 14.9], [1.814, 4.271, 14.946], [5.027, 7.556, 15.031], [2.191, 1.553, 15.051], [7.562, 7.113, 15.27], [4.847, 1.399, 15.295], [1.402, 7.003, 15.338], [4.385, 3.957, 15.359], [7.409, 0.897, 15.386], [0.331, 2.665, 16.512], [6.064, 5.595, 16.597], [3.202, 8.56, 16.632], [1.95, 4.391, 17.617], [4.866, 1.46, 17.817], [7.734, 7.274, 17.815], [1.676, 7.0, 17.908], [7.487, 1.206, 17.964], [4.573, 4.076, 17.934], [7.262, 3.839, 18.11], [4.336, 6.764, 18.14], [1.393, 0.943, 18.167], [3.062, 2.606, 19.347], [5.995, 8.422, 19.397], [0.162, 5.499, 19.324], [7.654, 1.363, 20.546], [1.828, 7.182, 20.487], [4.762, 4.264, 20.499], [1.563, 1.086, 20.728], [4.477, 6.912, 20.727], [7.394, 3.995, 20.726], [1.286, 3.736, 20.91], [4.208, 0.821, 20.969], [7.126, 6.628, 20.956], [5.889, 2.486, 22.13], [0.042, 8.327, 22.109], [2.966, 5.394, 22.058]]}, "structure_relaxed_in_r2scan": {"lattice_angstrom": [[8.74, 0.0, 0.0], [0.0, 8.74, 0.0], [-1.784, 2.575, 39.972]], "species": ["Sb", "Sb", "Sb", "Ni", "Ni", "Ni", "Sb", "Sb", "Sb", "Ni", "Ni", "Ni", "Sb", "Sb", "Sb", "Ni", "Ni", "Sb", "Sb", "Ni", "Sb", "Al", "Al", "Al", "Al", "Sb", "Sb", "Sb", "Sb", "Al", "Al", "Al", "Al", "Sb", "Sb", "Sb", "Sb", "Al", "Al", "Al", "Al", "Sb", "Sb", "Sb", "Sb", "Al", "Al", "Al", "Al", "Sb", "Sb", "Sb", "Sb", "Al", "Al", "Al", "Al", "Sb", "Sb", "Sb", "Sb", "Al", "Al", "Al", "Al", "Sb", "Sb", "Sb", "Sb", "Al", "Al", "Al", "Al", "Sb", "Sb", "Sb", "Sb", "Al", "Al", "Al", "Al", "Sb", "Sb", "Sb", "Sb", "Al", "Al", "Al", "Al", "Sb", "Ni", "Sb", "Sb", "Ni", "Ni", "Sb", "Sb", "Sb", "Ni", "Ni", "Ni", "Sb", "Sb", "Sb", "Ni", "Ni", "Ni", "Sb", "Sb", "Sb", "Ni", "Ni", "Ni", "Sb", "Sb", "Sb", "Ni", "Ni", "Ni", "Sb", "Sb", "Sb", "Ni", "Ni", "Ni"], "cartesian_positions_angstrom": [[3.462, 7.386, -16.644], [6.361, 4.428, -16.622], [0.551, 1.503, -16.58], [0.31, 4.194, -16.412], [3.172, 1.301, -16.427], [6.15, 7.08, -16.369], [5.843, 1.03, -16.283], [2.941, 3.906, -16.307], [0.001, 6.817, -16.101], [4.561, 5.562, -15.096], [7.516, 2.687, -15.068], [1.716, 8.406, -14.994], [3.462, 1.317, -13.816], [0.389, 4.342, -13.817], [6.12, 7.325, -13.787], [2.948, 3.868, -13.816], [6.003, 1.163, -13.743], [2.748, 6.491, -13.525], [5.51, 3.693, -13.522], [0.07, 6.929, -13.439], [8.574, 0.855, -13.388], [1.77, 2.48, -11.939], [7.384, 6.493, -11.514], [6.587, 1.836, -11.523], [1.382, 6.781, -11.266], [6.689, 4.232, -10.154], [2.14, 0.3, -10.1], [2.11, 4.446, -10.079], [6.572, 8.523, -9.885], [4.402, 4.366, -8.632], [4.289, 8.715, -8.504], [0.021, 4.334, -8.433], [0.051, 0.052, -8.437], [4.356, 6.511, -6.987], [4.377, 2.202, -7.002], [0.011, 6.562, -6.944], [-0.004, 2.19, -6.882], [6.555, 2.185, -5.408], [6.555, 6.555, -5.408], [2.185, 2.185, -5.408], [2.185, 6.555, -5.408], [6.555, 4.37, -3.863], [6.555, 0.0, -3.863], [2.185, 4.37, -3.863], [2.185, 0.0, -3.863], [0.0, 0.0, -2.318], [0.0, 4.37, -2.318], [4.37, 0.0, -2.318], [4.37, 4.37, -2.318], [0.0, 2.185, -0.772], [0.0, 6.555, -0.772], [4.37, 2.185, -0.772], [4.37, 6.555, -0.772], [2.185, 6.555, 0.772], [2.185, 2.185, 0.772], [6.555, 6.555, 0.772], [6.555, 2.185, 0.772], [2.185, 0.0, 2.318], [2.185, 4.37, 2.318], [6.555, 0.0, 2.318], [6.555, 4.37, 2.318], [4.37, 4.37, 3.863], [4.37, 0.0, 3.863], [0.0, 4.37, 3.863], [0.0, 0.0, 3.863], [4.37, 6.555, 5.408], [4.37, 2.185, 5.408], [0.0, 6.555, 5.408], [0.0, 2.185, 5.408], [6.549, 2.144, 6.949], [6.552, 6.594, 6.939], [2.202, 2.182, 6.95], [2.182, 6.562, 6.974], [6.551, 4.375, 8.388], [2.182, 4.355, 8.491], [2.235, 0.022, 8.542], [6.54, 8.73, 8.568], [8.676, 4.318, 9.962], [4.423, 4.349, 9.963], [0.033, 0.082, 10.059], [4.373, 8.708, 10.193], [0.22, 6.531, 11.42], [4.301, 2.268, 11.621], [8.445, 2.237, 11.641], [4.514, 6.415, 11.694], [1.964, 2.994, 12.804], [6.91, 6.525, 13.062], [2.251, 5.729, 13.05], [6.27, 2.607, 13.476], [7.898, 4.545, 14.925], [1.822, 4.308, 14.977], [5.06, 7.611, 15.056], [2.261, 1.633, 15.062], [7.59, 7.118, 15.277], [4.885, 1.432, 15.349], [1.428, 7.001, 15.32], [4.411, 3.993, 15.352], [7.437, 0.918, 15.354], [0.35, 2.667, 16.531], [6.069, 5.607, 16.603], [3.196, 8.562, 16.631], [1.944, 4.383, 17.635], [4.857, 1.444, 17.838], [7.731, 7.281, 17.815], [1.682, 6.976, 17.902], [7.462, 1.213, 17.961], [4.567, 4.075, 17.944], [7.258, 3.836, 18.115], [4.334, 6.766, 18.156], [1.376, 0.924, 18.179], [3.041, 2.595, 19.356], [5.985, 8.414, 19.426], [0.127, 5.493, 19.341], [7.623, 1.341, 20.565], [1.802, 7.158, 20.495], [4.728, 4.239, 20.517], [1.528, 1.082, 20.752], [4.451, 6.899, 20.751], [7.381, 3.97, 20.752], [1.268, 3.727, 20.937], [4.191, 0.808, 21.007], [7.11, 6.622, 20.984], [5.854, 2.478, 22.16], [0.012, 8.304, 22.145], [2.935, 5.361, 22.075]]}}], "run_times": ["structure search with the learned potential PET-MAD (125 atoms): 938 s on 16 vCPUs (AMD EPYC).", "r²SCAN relaxation in our DFT code (125 atoms): 200 s on 16 vCPUs (Intel Xeon).", "r²SCAN single point in our DFT code (125 atoms): 1,408 s on 16 vCPUs (Intel Xeon)."]}